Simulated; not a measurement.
{"material": "amorphous Si₇₄Zr₂₁Al₅ oxide", "family": "silicate glasses and oxynitrides", "design": {"base": "Si", "second": "Zr", "second_percent": 21, "third": "Al", "third_percent": 5, "fourth": null, "fourth_percent": 0, "nitrogen": 0}, "nominal_atomic_percent": {"Al": 1.68, "O": 66.39, "Si": 24.87, "Zr": 7.06}, "method": "One cell of this glass, which learned potentials quenched from the melt and DFT then relaxed. One cell's values scatter about the glass's. Springs kept the hot anions from pairing. So fast a quench leaves more disorder than a real glass has, and the composition may really crystallise or unmix. VASP then calculated the cells in r²SCAN+rVV10 at one k-point, without spin. A cell counts as relaxed if no force is over 0.15 eV/Å. A learned potential proposes how the ions follow a strain or a field, and directions in which it slides are pinned. That can leave one cell's modulus a fifth too high. The moduli are Voigt's averages, an upper bound. Neighbours are counted within 1.32 times the cation's usual distance to its three nearest anions, and their means are over the cations. The mean bond length averages each kind of bond's median. The formation energy is from the elements' crystals and molecules, whose runs had their own cutoff and k-meshes, with no correction. The electrons' responses are plain r²SCAN's. The spectrum is of independent electrons on a finer mesh, with the empty bands raised by HSE06's shift. Tauc's line is fitted where α is 30,000 to 200,000 per cm, and no gap is given where it ends well below the cells' lowest transitions. The index is at 633 nm, from ε∞ in a finite field, with that spectrum's dispersion.", "check_against_measurements": {"summary": "Against measurements on dense films and bulk glasses of oxides and oxynitrides, this method's mean error, and its root-mean-square error in a change, were: density 1% low and 5% (45 cases); Young's modulus 18% low and 21% (29 cases); index 1% high and 3% (34 cases); dielectric constant κ 3% low and 37% (76 cases); Tauc gap 13% low and 23% (31 cases, and 1 with no value). Over amorphous materials of all sorts, they were 1% high and 2% for 50 bond lengths, and 1% high and 13% for 53 coordination numbers. No formation energy or thermal conductivity was compared.", "properties": {"density": {"bar": "met", "least_change_taken_as_resolved": "12%"}, "Young's modulus": {"bar": "missed, with an error in a change of 21% (23% among films), against a bar of 11% and 64% for predicting no change", "least_change_taken_as_resolved": "26%"}, "refractive index": {"bar": "missed, with an error in a change of 4.1% among films, against a bar of 3.5% and 19% for predicting no change", "least_change_taken_as_resolved": "7%"}, "dielectric constant κ": {"bar": "missed, with an error in a change of 37% (45% among films), against a bar of 15% and 90% for predicting no change", "least_change_taken_as_resolved": "57%"}, "Tauc gap": {"bar": "missed, with an error in a change of 23%, against a bar of 9% and 39% for predicting no change", "least_change_taken_as_resolved": "26%"}, "mean bond length": {"bar": "missed, with an error in a change of 2.7% among films, against a bar of 2% and 22% for predicting no change", "least_change_taken_as_resolved": "4%"}, "mean coordination number": {"bar": "missed, with an error in a change of 13% (15% among films), against a bar of 10% and 69% for predicting no change", "least_change_taken_as_resolved": "17%"}}}, "atoms_in_the_cell": {"Al": 2, "O": 67, "Si": 25, "Zr": 7}, "density_g_per_cm3": 2.898, "youngs_modulus_gpa": 71.88, "mean_coordination": 4.206, "mean_bond_length_angstrom": 1.725, "formation_energy_ev_per_atom": -3.09, "static_dielectric_constant": 5.787, "refractive_index": 1.615, "tauc_gap_ev": 6.199, "bulk_modulus_gpa": 51.028, "shear_modulus_gpa": 28.406, "electronic_dielectric_constant": 2.566, "hse06_gap_between_levels_at_gamma_ev": 5.761, "failures": [], "structure_from_the_learned_potential": {"cubic_cell_side_angstrom": 11.208, "positions_angstrom": {"Al": [[2.926, 7.101, 8.99], [5.415, 4.041, 4.378]], "O": [[8.308, 11.095, 2.271], [7.191, 3.88, 0.038], [3.46, 9.355, 3.406], [6.09, 7.798, 5.846], [2.74, 6.987, 10.709], [2.822, 0.369, 7.555], [0.31, 0.222, 0.079], [5.199, 10.662, 9.714], [8.957, 8.921, 8.98], [9.346, 7.051, 7.261], [5.445, 11.033, 3.218], [1.424, 2.368, 3.138], [9.004, 3.092, 9.429], [4.554, 6.645, 8.386], [11.134, 4.775, 10.443], [6.975, 1.609, 9.916], [9.037, 6.39, 9.872], [5.509, 2.3, 4.432], [5.727, 8.624, 2.291], [10.512, 7.157, 3.404], [11.207, 10.191, 8.221], [10.575, 9.807, 1.878], [1.67, 11.182, 2.226], [7.48, 4.938, 7.285], [5.07, 4.425, 2.751], [4.419, 4.805, 5.709], [0.074, 4.62, 2.984], [8.415, 2.981, 5.743], [4.562, 9.992, 5.674], [9.244, 5.458, 5.174], [6.208, 9.684, 7.655], [7.155, 10.324, 5.399], [2.601, 0.022, 10.191], [0.606, 1.767, 9.168], [2.403, 5.243, 7.211], [1.9, 4.309, 4.825], [9.089, 9.318, 3.979], [0.567, 6.744, 5.817], [6.747, 4.994, 4.967], [4.517, 1.545, 11.105], [6.314, 8.548, 10.91], [4.213, 10.306, 0.95], [9.532, 9.494, 6.373], [10.854, 2.822, 4.905], [2.063, 9.418, 5.844], [9.907, 5.939, 1.182], [3.474, 2.615, 8.967], [6.979, 7.247, 8.449], [8.608, 0.091, 7.996], [11.143, 4.862, 7.616], [6.549, 6.451, 1.142], [3.068, 2.7, 6.456], [8.874, 2.308, 3.195], [0.093, 7.393, 10.694], [3.403, 8.839, 8.782], [9.363, 0.602, 5.08], [1.377, 7.277, 8.192], [4.129, 4.183, 11.028], [8.238, 8.545, 1.552], [8.76, 1.885, 0.606], [6.53, 1.848, 2.049], [2.719, 0.402, 4.529], [1.591, 9.088, 0.706], [2.07, 2.39, 11.175], [3.814, 1.644, 2.494], [1.24, 6.6, 1.683], [5.263, 1.433, 7.421]], "Si": [[2.924, 4.242, 6.059], [9.617, 10.033, 7.991], [8.079, 4.57, 5.81], [9.058, 9.665, 2.354], [0.732, 10.349, 1.222], [9.385, 2.186, 4.72], [3.162, 10.074, 4.851], [11.041, 6.09, 2.351], [3.563, 2.768, 10.59], [8.753, 10.343, 5.213], [3.679, 1.742, 7.603], [8.617, 7.35, 8.634], [8.122, 1.478, 2.023], [0.751, 3.562, 3.964], [5.991, 9.398, 6.051], [10.306, 6.123, 10.836], [5.323, 1.443, 3.093], [1.474, 7.504, 0.352], [1.355, 1.113, 10.432], [0.954, 6.049, 7.207], [2.403, 1.114, 3.095], [4.686, 9.829, 2.434], [7.983, 2.659, 10.598], [4.137, 0.004, 10.825], [6.74, 8.026, 1.17]], "Zr": [[9.978, 7.283, 5.324], [5.915, 6.096, 6.888], [6.628, 0.45, 8.44], [5.684, 4.712, 0.969], [10.836, 3.51, 9.023], [1.924, 9.859, 7.779], [5.458, 8.522, 9.175]]}}, "structure_relaxed_by_dft": {"cubic_cell_side_angstrom": 11.222, "positions_angstrom": {"Al": [[2.926, 7.116, 9.001], [5.432, 4.048, 4.392]], "O": [[8.328, 11.117, 2.27], [7.181, 3.887, 0.022], [3.462, 9.367, 3.414], [6.107, 7.8, 5.86], [2.743, 7.007, 10.723], [2.85, 0.382, 7.566], [0.31, 0.211, 0.067], [5.206, 10.669, 9.72], [8.966, 8.926, 8.987], [9.339, 7.059, 7.254], [5.442, 11.053, 3.221], [1.416, 2.367, 3.136], [9.015, 3.097, 9.448], [4.554, 6.658, 8.402], [11.15, 4.775, 10.424], [6.991, 1.586, 9.955], [9.045, 6.396, 9.873], [5.523, 2.306, 4.443], [5.735, 8.641, 2.29], [10.498, 7.158, 3.397], [0.001, 10.207, 8.244], [10.597, 9.817, 1.889], [1.677, 11.201, 2.217], [7.496, 4.941, 7.313], [5.093, 4.414, 2.758], [4.422, 4.817, 5.707], [0.066, 4.622, 2.987], [8.431, 2.975, 5.771], [4.575, 10.005, 5.677], [9.265, 5.448, 5.185], [6.211, 9.696, 7.664], [7.173, 10.325, 5.408], [2.607, 0.014, 10.194], [0.618, 1.756, 9.162], [2.396, 5.251, 7.206], [1.901, 4.31, 4.82], [9.106, 9.339, 3.983], [0.563, 6.765, 5.821], [6.764, 4.992, 4.996], [4.516, 1.547, 11.114], [6.333, 8.568, 10.922], [4.216, 10.321, 0.952], [9.552, 9.508, 6.387], [10.871, 2.822, 4.916], [2.073, 9.44, 5.868], [9.919, 5.927, 1.165], [3.481, 2.636, 8.979], [6.978, 7.253, 8.46], [8.619, 0.089, 8.008], [11.142, 4.869, 7.606], [6.565, 6.463, 1.154], [3.076, 2.716, 6.467], [8.872, 2.313, 3.217], [0.09, 7.396, 10.705], [3.406, 8.851, 8.788], [9.388, 0.6, 5.095], [1.37, 7.273, 8.212], [4.117, 4.195, 11.048], [8.252, 8.56, 1.556], [8.777, 1.916, 0.622], [6.538, 1.847, 2.052], [2.722, 0.403, 4.529], [1.594, 9.097, 0.704], [2.069, 2.38, 11.184], [3.816, 1.659, 2.501], [1.226, 6.61, 1.685], [5.285, 1.463, 7.44]], "Si": [[2.926, 4.254, 6.054], [9.632, 10.042, 8.004], [8.1, 4.569, 5.838], [9.075, 9.682, 2.357], [0.736, 10.36, 1.221], [9.399, 2.186, 4.738], [3.167, 10.089, 4.861], [11.04, 6.087, 2.348], [3.561, 2.773, 10.604], [8.773, 10.355, 5.225], [3.694, 1.761, 7.615], [8.618, 7.356, 8.636], [8.131, 1.487, 2.031], [0.747, 3.564, 3.964], [6.002, 9.405, 6.059], [10.317, 6.12, 10.833], [5.327, 1.453, 3.099], [1.47, 7.513, 0.353], [1.356, 1.104, 10.435], [0.946, 6.059, 7.211], [2.404, 1.118, 3.094], [4.688, 9.844, 2.437], [7.991, 2.66, 10.616], [4.146, 0.0, 10.834], [6.752, 8.042, 1.172]], "Zr": [[9.983, 7.29, 5.321], [5.918, 6.094, 6.911], [6.638, 0.456, 8.456], [5.685, 4.726, 0.969], [10.849, 3.501, 9.008], [1.938, 9.896, 7.804], [5.467, 8.534, 9.187]]}}, "run_times": ["melt and quench on the learned potential PET-MAD-S 1.6 (with VASP's single points, to correct its pressure), 6 runs (99 to 101 atoms): 2,948 to 5,961 s each on 4 vCPUs (AMD EPYC, Intel Xeon).", "r²SCAN+rVV10 relaxation in VASP, 6 runs (99 to 101 atoms): 197 to 680 s each on 16 vCPUs (AMD EPYC, Intel Xeon).", "r²SCAN response to a field in VASP, 4 runs (101 atoms): 1,303 to 1,654 s each on 16 vCPUs (AMD EPYC).", "r²SCAN+rVV10 force constants in VASP, 4 runs (101 atoms): 599 to 867 s each on 16 vCPUs (AMD EPYC).", "r²SCAN+rVV10 elastic constants in VASP, 6 runs (99 to 101 atoms): 621 to 1,142 s each on 16 vCPUs (AMD EPYC, Intel Xeon).", "HSE06 levels in VASP, 4 runs (101 atoms): 150 to 219 s each on 16 vCPUs (AMD EPYC, Intel Xeon).", "r²SCAN optical spectrum in VASP, 4 runs (101 atoms): 652 to 1,041 s each on 16 vCPUs (AMD EPYC)."]}